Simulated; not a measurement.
{"formula": "LiBeN", "space_group": "P2_1/c", "property": "point defect", "of": {"defect": "interstitial H"}, "method": {"name": "HSE06 supercell at one k-point, with the atoms held where r²SCAN left them after a search in PBEsol, and corrected for its size", "program": "VASP 6.6.1, with our DFT code for the band gap and the permittivities, and pydefect 0.10.1 for the correction", "known_error": "Hydrogen's levels were 0.09 eV from measured ones on average in eight semiconductors, though in wide gaps it came out deep where a shallow state is also seen."}, "notes": ["Charges from +1 to −1 were calculated, in a supercell of 96 atoms whose images lie 9.8 Å apart. There, at one mean-value k-point, away from Γ, VASP relaxed ten defect structures with PBEsol, and then, with r²SCAN, the best at each charge that the defect held. A relaxation stops, often at its first step in the second functional, once it is predicted to gain under 4 meV more in the first or 8 meV in the second, and that gain is counted. One that runs out of steps may have up to 50 meV left. The size correction (after Kumagai and Oba) uses a static permittivity of 7.2 to 10.4 by axis.", "Only its likeliest places were calculated, so a lower one may have been missed. Only the nearest neighbours are listed, so longer bonds may be left out.", "The remaining notes are on the crystal's structure and ground state.", "The gap in r²SCAN is typically 20 to 30% too narrow, by our tests."], "caution": "Some of these results are doubtful; see the notes after them.", "structure": {"cell": {"a": 4.518, "b": 4.722, "c": 5.777, "beta": 125.09}, "sites": [["Li", "4e", 0.1763, 0.042, 0.4119], ["Be", "4e", 0.4189, 0.6073, 0.6071], ["N", "4e", 0.3482, 0.6958, 0.3001]], "relaxed_in": "r²SCAN", "starting_structure": "a measured one from the Crystallography Open Database"}, "values": {"host_band_gap_eV": 3.9, "stable_charges": [1, -1], "transition_levels": [{"charges": "+1/-1", "above_valence_band_eV": 2.35, "below_conduction_band_eV": 1.55}]}, "ground_state": {"method": "r²SCAN", "program": "our DFT code", "energy_above_hull_meV_per_atom": 0, "magnetic_order": "none"}, "notes_on_the_results": {"notes": ["VASP then ran HSE06 on four of the defect's structures and on the perfect cell, with the atoms held. Those are the states that were stable in r²SCAN or might become so, and the hybrid hasn't tested any other charge. The valence-band top is the perfect cell's highest level, moved by r²SCAN's step from its k-point to the true top, and the gap of 3.9 eV is HSE06's by our DFT code.", "As the Fermi level rises through the gap, the defect's charge goes from +1 to −1. (+1/−1) lies 2.35 eV above the valence-band top and 1.55 eV below the conduction-band bottom. It takes more than one electron at once (negative U), and there the charge 0 lies 1.08 eV higher.", "Counting from the valence-band top, the study from r²SCAN's energies, in the same gap, has (+1/−1) at 2.37 eV.", "At a charge of +1, it has 1 N at 1.03 Å. At a charge of −1, it has 2 Be at 1.52 Å and 2 Li at 1.92 to 1.96 Å.", "HSE06 often makes so wide a gap too narrow, by a few tenths of an eV or, in the widest, by over 2 eV, so levels may lie further from one edge or both than is given, and one just inside the true gap may be missed.", "The remaining notes are on the crystal's structure and ground state.", "Only estimates put some other structures of this formula higher, so one may still be lower. They rest partly on a stored DFT result in our DFT code's r²SCAN+rVV10, shifted by a fit to the scale of our DFT code's r²SCAN, and partly on structures that a learned potential relaxed, and DFT didn't."]}, "run_times": {"this_property": ["Our DFT code, r²SCAN single point (12 atoms, 90 k-points): 7 s on 4 vCPUs (AMD EPYC).", "Our DFT code, HSE06 single point with band energies (12 atoms, 48 k-points, bands at 1 k-point): 16 s on 16 vCPUs (AMD EPYC).", "Our DFT code, r²SCAN single point with band energies (12 atoms, 180 k-points, bands at 4 k-points): 7 s on 4 vCPUs (AMD EPYC).", "Our DFT code, r²SCAN DFPT Γ-point phonons, permittivity and Born charges with their ground state (12 atoms, 90 k-points, further k-points of its own for the field's response): 19 s on 16 vCPUs (AMD EPYC).", "pydefect, finite-size charge corrections, 20 runs: 2 to 5 s each on 4 vCPUs (AMD EPYC), summing to 56 s.", "Its runs, timed or not, include those on the perfect crystal, and the semilocal search for the defect's structures."]}}